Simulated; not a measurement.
{"material": "amorphous Fe₅₁Co₃₄B₁₅", "nominal_atomic_percent": {"B": 15.0, "Co": 34.0, "Fe": 51.0}, "how_its_cells_were_made": "The learned potential PET-OMat-S 1.0 cooled 4 melts of about 100 atoms (starting temperature 2600 to 3000 K) at 72 to 82 K/ps, with its pressure corrected to DFT's, to 45% of their starting temperature, and then to 300 K in a few ps. VASP, in r²SCAN at one k-point, with collinear spin from a ferromagnetic start, then relaxed each glass's atoms and volume at 0 K. So fast a quench leaves more disorder than a real glass has, and the composition may really crystallise or unmix.", "cell": "Number 2 of 4. One cell's values scatter about the glass's.", "atoms_in_the_cell": {"B": 15, "Co": 35, "Fe": 52}, "structure": {"method": "A learned potential's quench, relaxed in r²SCAN by VASP.", "cubic_cell_side_angstrom": 10.3, "positions_angstrom": {"B": [[6.77, 1.2, 2.53], [9.36, 6.85, 1.34], [7.8, 0.53, 6.43], [2.02, 5.12, 10.01], [0.69, 4.98, 4.78], [1.72, 8.06, 3.88], [4.05, 6.24, 3.06], [0.83, 1.63, 1.97], [5.27, 1.43, 5.41], [9.14, 1.2, 9.12], [4.29, 9.17, 7.98], [8.33, 4.77, 9.15], [3.39, 9.96, 2.21], [7.92, 5.33, 3.99], [3.43, 4.11, 10.0]], "Co": [[6.87, 3.7, 8.05], [3.72, 4.12, 3.52], [6.82, 6.01, 9.33], [9.28, 6.77, 9.58], [2.45, 4.38, 5.52], [4.53, 3.92, 8.27], [8.34, 9.02, 6.04], [10.02, 7.82, 7.35], [7.4, 1.21, 8.27], [2.96, 0.25, 8.32], [9.29, 3.04, 7.65], [0.84, 2.81, 6.08], [2.05, 5.96, 3.51], [6.07, 9.02, 4.95], [8.84, 9.27, 9.2], [4.88, 7.76, 6.71], [5.47, 7.95, 9.1], [1.35, 6.88, 5.59], [0.1, 7.48, 2.98], [8.0, 3.18, 3.57], [5.16, 0.08, 9.39], [8.44, 5.56, 7.31], [7.23, 7.93, 0.37], [2.12, 4.13, 8.24], [9.23, 4.09, 5.32], [0.95, 9.43, 8.75], [7.58, 7.69, 7.83], [5.91, 2.3, 9.79], [3.2, 2.01, 4.82], [0.87, 1.33, 4.02], [5.25, 6.65, 1.03], [1.33, 3.55, 3.18], [5.76, 5.75, 7.3], [9.06, 8.92, 1.37], [0.44, 5.2, 6.93]], "Fe": [[4.83, 0.22, 3.64], [6.91, 2.94, 1.53], [3.11, 8.35, 9.63], [6.32, 9.61, 7.35], [7.12, 2.39, 6.06], [9.01, 0.99, 2.59], [2.86, 1.61, 2.53], [9.7, 5.18, 3.07], [7.19, 0.65, 4.43], [5.55, 2.58, 3.68], [5.61, 4.49, 0.14], [3.25, 5.37, 1.38], [1.68, 3.08, 0.6], [0.94, 1.86, 8.76], [4.23, 3.2, 1.48], [5.04, 0.99, 1.37], [2.33, 0.22, 0.46], [4.68, 5.75, 5.0], [9.27, 6.66, 5.21], [9.71, 3.2, 1.61], [0.78, 8.17, 0.45], [10.22, 0.57, 0.39], [3.93, 6.07, 9.26], [4.82, 3.56, 5.95], [0.36, 9.1, 5.22], [1.51, 0.53, 6.34], [5.17, 1.64, 7.54], [7.81, 6.97, 2.75], [5.53, 7.69, 3.15], [2.56, 9.9, 4.25], [4.08, 10.16, 6.07], [8.08, 5.16, 1.02], [0.02, 4.42, 9.49], [1.38, 6.66, 8.68], [0.78, 5.63, 1.23], [4.88, 8.99, 1.03], [9.29, 1.49, 5.24], [2.37, 8.53, 6.94], [9.65, 0.32, 7.33], [6.87, 9.47, 2.32], [8.73, 9.05, 3.78], [8.36, 2.91, 9.93], [2.87, 7.93, 2.1], [3.64, 7.83, 4.68], [6.93, 4.6, 5.56], [6.89, 6.92, 5.22], [6.01, 5.03, 2.97], [0.95, 9.77, 2.48], [7.61, 0.61, 0.45], [2.93, 2.31, 7.11], [3.21, 6.02, 6.93], [3.56, 2.08, 9.61]]}}, "density": {"method": "The volume that VASP's r²SCAN gave after the learned potential's quench.", "known_error": "Against 31 measured amorphous metals it was 3% high on average, and its root-mean-square error in a change was 9%.", "g_per_cm3": 7.79}}